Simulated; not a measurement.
{"formula": "Ba3MnNb2O9", "space_group": "P-3m1", "property": "infrared spectrum", "method": {"name": "r²SCAN+U (U = 1.7 eV on Mn), from the harmonic vibrations at Γ and the Born charges, with those charges from Berry phases, and with the electronic permittivity in HSE06", "program": "dft", "known_error": "In our tests of r²SCAN on 200 measured infrared and Raman lines of 41 crystals, half of the frequencies were within 1.6% and nine in ten within 7%, soft ones worst, but no intensity was compared with a measurement; none of those tests was on a magnet."}, "notes": ["By symmetry, the optical modes are 4A1g + 5Eg, seen in Raman spectra alone; 7A2u + 9Eu, seen in infrared spectra alone; and 2A1u + A2g, seen in neither.", "The magnetic order has less symmetry than the atoms, and the modes are averaged over its domains, so any splitting that it causes is left out.", "The lines are at their harmonic, transverse frequencies. Stability away from Γ wasn't calculated. Intensities are areas, averaged over directions and for a mole of the formula as it's written. A relative one has the largest as 100, and is null where symmetry forbids the line. Brackets give the direction of the field that is absorbed. Only the main shares of the kinetic energy are given. A line with no motion named may still stretch bonds.", "The remaining notes are on the crystal's structure and ground state.", "In our tests on oxides of divalent Mn or Ni, the gap in r²SCAN with a U was mostly too narrow, by up to 1.8 eV.", "r²SCAN+U can choose the wrong magnetic order, or give one to a crystal that really has none."], "caution": "Some of these results are doubtful; see the notes after them.", "structure": {"cell": {"a": 5.831, "c": 7.169}, "sites": [["Ba", "1a", 0, 0, 0], ["Ba", "2d", "1/3", "2/3", 0.3339], ["Mn", "1b", 0, 0, 0.5], ["Nb", "2d", "1/3", "2/3", 0.8252], ["O", "3e", 0.5, 0, 0], ["O", "6i", 0.1739, 0.8261, 0.6791]], "relaxed_in": "r²SCAN+U (U = 1.7 eV on Mn)", "starting_structure": "a measured one from the Crystallography Open Database"}, "values": {"infrared_active_lines": 16, "strongest_line_cm-1": 119, "its_intensity_km_per_mol": 5012, "total_intensity_km_per_mol": 19429, "highest_polar_longitudinal_frequency_cm-1": 791, "lines": [{"frequency_cm-1": 93, "symmetry": "A2u (∥ c)", "relative_intensity": 3, "raman_active": false, "kinetic_energy": "Ba 94%"}, {"frequency_cm-1": 95, "symmetry": "A1g", "relative_intensity": null, "raman_active": true, "kinetic_energy": "Ba 95%"}, {"frequency_cm-1": 95, "symmetry": "Eg", "relative_intensity": null, "raman_active": true, "kinetic_energy": "Ba 93%"}, {"frequency_cm-1": 104, "symmetry": "Eu (⊥ c)", "relative_intensity": 2, "raman_active": false, "kinetic_energy": "Ba 94%"}, {"frequency_cm-1": 119, "symmetry": "Eu (⊥ c)", "relative_intensity": 100, "raman_active": false, "kinetic_energy": "O 61%, Ba 37%"}, {"frequency_cm-1": 126, "symmetry": "A2u (∥ c)", "relative_intensity": 15, "raman_active": false, "kinetic_energy": "Ba 47%, O 31%, Nb 20%"}, {"frequency_cm-1": 128, "symmetry": "A1u", "relative_intensity": null, "raman_active": false, "kinetic_energy": "O 100%"}, {"frequency_cm-1": 141, "symmetry": "Eu (⊥ c)", "relative_intensity": 9, "raman_active": false, "kinetic_energy": "O 84%"}, {"frequency_cm-1": 146, "symmetry": "A2g", "relative_intensity": null, "raman_active": false, "kinetic_energy": "O 100%"}, {"frequency_cm-1": 150, "symmetry": "Eg", "relative_intensity": null, "raman_active": true, "kinetic_energy": "O 76%, Nb 19%"}, {"frequency_cm-1": 158, "symmetry": "Eu (⊥ c)", "relative_intensity": 60, "raman_active": false, "kinetic_energy": "O 37%, Nb 27%, Mn 24%"}, {"frequency_cm-1": 190, "symmetry": "A2u (∥ c)", "relative_intensity": 34, "raman_active": false, "kinetic_energy": "Mn 74%, O 23%"}, {"frequency_cm-1": 220, "symmetry": "Eu (⊥ c)", "relative_intensity": 0, "raman_active": false, "kinetic_energy": "O 49%, Mn 39%"}, {"frequency_cm-1": 238, "symmetry": "A1u", "relative_intensity": null, "raman_active": false, "kinetic_energy": "O 100%"}, {"frequency_cm-1": 242, "symmetry": "Eu (⊥ c)", "relative_intensity": 21, "raman_active": false, "kinetic_energy": "O 57%, Nb 24%, Mn 18%"}, {"frequency_cm-1": 260, "symmetry": "A1g", "relative_intensity": null, "raman_active": true, "kinetic_energy": "Nb 74%, O 23%"}, {"frequency_cm-1": 283, "symmetry": "Eg", "relative_intensity": null, "raman_active": true, "kinetic_energy": "Nb 53%, O 46%"}, {"frequency_cm-1": 296, "symmetry": "A2u (∥ c)", "relative_intensity": 29, "raman_active": false, "kinetic_energy": "Nb 48%, O 34%"}, {"frequency_cm-1": 361, "symmetry": "Eg", "relative_intensity": null, "raman_active": true, "kinetic_energy": "O 86%"}, {"frequency_cm-1": 394, "symmetry": "Eu (⊥ c)", "relative_intensity": 0, "raman_active": false, "kinetic_energy": "O 100%"}, {"frequency_cm-1": 415, "symmetry": "A2u (∥ c)", "relative_intensity": 0, "raman_active": false, "kinetic_energy": "O 98%"}, {"frequency_cm-1": 416, "symmetry": "A1g", "relative_intensity": null, "raman_active": true, "kinetic_energy": "O 83%, Nb 16%"}, {"frequency_cm-1": 481, "symmetry": "Eu (⊥ c)", "relative_intensity": 20, "raman_active": false, "kinetic_energy": "O 99%", "motion": "stretches Nb–O"}, {"frequency_cm-1": 537, "symmetry": "A2u (∥ c)", "relative_intensity": 40, "raman_active": false, "kinetic_energy": "O 95%", "motion": "stretches Nb–O"}, {"frequency_cm-1": 553, "symmetry": "Eg", "relative_intensity": null, "raman_active": true, "kinetic_energy": "O 90%", "motion": "stretches Nb–O"}, {"frequency_cm-1": 594, "symmetry": "Eu (⊥ c)", "relative_intensity": 55, "raman_active": false, "kinetic_energy": "O 93%", "motion": "stretches Nb–O"}, {"frequency_cm-1": 785, "symmetry": "A1g", "relative_intensity": null, "raman_active": true, "kinetic_energy": "O 94%", "motion": "stretches Nb–O"}, {"frequency_cm-1": 786, "symmetry": "A2u (∥ c)", "relative_intensity": 0, "raman_active": false, "kinetic_energy": "O 100%", "motion": "stretches Nb–O"}]}, "ground_state": {"method": "r²SCAN+U", "program": "dft", "energy_above_hull_meV_per_atom": 0, "magnetic_order": "antiferromagnetic"}, "notes_on_the_results": {"notes": ["The field's k-mesh was a little too coarse. So HSE06's response is corrected by half of the change that PBEsol+U shows from that mesh to a converged one, since HSE06's electronic permittivity changed by about that share in our tests. Uncorrected, the mean electronic permittivity is 4.47. In our tests HSE06's electronic permittivity was 5% below the measured one in MnO, and 7 to 25% below PBEsol+U's in four oxides.", "The Born charges, as means over directions and each element's atoms, are 2.77 for Ba, 3.02 for Mn, 6.88 for Nb and −2.79 for O."]}, "run_times": {"this_property": ["r²SCAN+U finite-difference Γ-point phonons with their ground state (30 atoms, 36 k-points, spin-polarised): 34 min on 16 vCPUs (AMD EPYC).", "r²SCAN+U single point with Berry-phase polarisation, 28 runs (30 atoms, 60 k-points, spin-polarised): 1.8 to 3.9 min each on 16 vCPUs (AMD EPYC), summing to 80 min.", "HSE06 single point (30 atoms, 12 k-points, spin-polarised): 45 s on 16 vCPUs (AMD EPYC).", "HSE06 DFPT permittivity and Born charges with their ground state (30 atoms, 12 k-points, spin-polarised): 25 min on 32 vCPUs (AMD EPYC).", "PBEsol+U single point (30 atoms, 24 k-points, spin-polarised): 26 s on 4 vCPUs (AMD EPYC).", "PBEsol+U single point (30 atoms, 90 k-points, spin-polarised): 20 s on 16 vCPUs (AMD EPYC).", "PBEsol+U single point with band energies, 3 runs (30 atoms, 90 k-points, spin-polarised): from 17 s (bands at 10 k-points) to 33 s (bands at 73 k-points) on 16 vCPUs (AMD EPYC), summing to 76 s.", "PBEsol+U DFPT permittivity and Born charges with their ground state, 2 runs (30 atoms, spin-polarised): 1.8 min (12 k-points) and 7.8 min (36 k-points, 144-point k-mesh for the field's response in a reduced basis) on 16 vCPUs (AMD EPYC).", "Together these used 47 vCPU-hours."]}}